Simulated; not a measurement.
{"material": "amorphous SiO₂/largely crystalline HfO₂ with an oxide layer of 75% Ce and 25% Gd", "family": "dipole layers between amorphous silica and largely crystalline hafnia", "design": {"dopant": "Ce", "codopant": "Gd", "share": 25}, "added_cations_1e14_per_cm2": {"Ce": 5.44, "Gd": 1.81}, "method": "Learned potentials made this structure. NEP89 quenched the two films, and PET-MAD relaxed them, and then, with every mass set to 25 u, melted the middle of the stack at 5000 K, held it at 3200 K for 4.5 ps, cooled it to 1400 K in 9 ps and then to 100 K, and relaxed it. r²SCAN in VASP at 420 eV (PAW, Γ point, dipole correction) then relaxed it for up to 12 steps, towards 0.12 eV/Å. Atoms tagged 0 stayed where the potentials put them, and those tagged 2 moved as one body. A threshold shift is the vacuum step of a blank, which is the same stack with a layer of HfO₂, less this stack's. The learned potential is poor for open 4f shells, so it melted Y in place of Gd, and only the DFT relaxation tells the two apart. There Gd is trivalent, with its 4f electrons held in the core, so their levels are left out of the gap. Our DFT code has no PAW file of Eu, Gd or Yb with 4f in the core, so VASP calculated these cells. The undoped ones are our DFT code's.", "check_against_measurements": "This method missed its check: for six elements, differences between mean shifts were 0.32 V off, where 0.25 was allowed and predicting no change gives 0.44. That supports a large change's direction, and not its size. The other quantities are unchecked. No measured shift was compared for Ce. Measured with Gd alone, in other stacks: about −0.35 V from a cap of unknown dose, though +0.11 V without the gate's silicon overlayer (Caraveo-Frescas et al., Applied Physics Letters, 2012).", "limits": "There is no silicon channel, gate metal or fixed charge, and the layer was put at the interface by hand. The potentials have no explicit long-range electrostatics. PET-MAD's energies favour large dipoles more than r²SCAN's do, so it probably exaggerates differences between layers. The slab's free faces can set its gap. The melt's height is fixed by an assumed volume for each oxide, which the added thickness mostly repeats.", "note": "This is one small glass. Its step scatters from glass to glass by 0.6 to 1.2 V, depending on the layer, so only the mean of many is a prediction. A state's shares are of its weight inside VASP's PAW spheres, and another division would give other shares.", "zero_of_the_shifts": "The blank only adds HfO₂ to HfO₂, which should shift nothing, yet its vacuum step lies 0.26 ± 0.05 V from that of the stack with no layer, for an unknown cause. So the zero of these shifts is unsure by about that much, and those from the blank were mostly more negative than the measured ones.", "threshold_shift_of_all_cells_V": {"mean": -0.508, "standard_error": 0.065, "cells": 121, "mean_from_the_stack_with_no_layer": -0.233}, "r2SCAN": {"vacuum_step_hafnia_less_silica_eV": -1.217, "slab_gap_eV": 1.021, "highest_filled_state_shares": {"O": 0.92, "Si": 0.0, "Hf": 0.08, "Ce": 0.0, "Gd": 0.0}, "lowest_empty_state_shares": {"O": 0.01, "Si": 0.0, "Hf": 0.0, "Ce": 0.99, "Gd": 0.0}, "threshold_shift_V": -0.41, "largest_force_left_eV_per_angstrom": 0.198, "dopants": {"Ce": {"effective_coordination_number": 5.33, "oxygen_bond_angstrom": 2.254, "share_of_its_oxygens_on_Si": 0.26, "share_of_its_oxygens_on_Hf": 0.7}, "Gd": {"effective_coordination_number": 5.67, "oxygen_bond_angstrom": 2.256, "share_of_its_oxygens_on_Si": 0.4, "share_of_its_oxygens_on_Hf": 0.4}}, "Si_O_Si_bridges": 42, "oxygens_on_one_Si": 12, "O_O_bonds": 0}, "structure_from_the_learned_potentials": {"cell_angstrom": [10.5, 10.5, 30.0], "elements": "O O O Si O Si Si Si O O O O O O Si O Si Si O O O O O O Si O Si O O Si Si Si O Si O O O Si Si O O O O O O O O Si O O O Si O Si O O O O O O Si O Si O Si O Si O Si O Si O O O O O O O Hf O O O O O O Hf Hf Hf O Hf O Hf O O Hf O O O O O O O O O O Hf O O Hf O O O O Hf O Hf Hf O O O O Hf O Hf O O Hf O O O Hf Hf O O Hf Hf Hf Hf O Hf Hf O O Hf O O Ce O O Gd Ce O Gd O Ce O O Ce O O Ce O O O O O Ce", "tags": "10100011111111100111100011000101010111110011101110101110000000100111000011211211212212221111122212121121122211221111222221211221111121222221222111111111111111111111111", "positions_angstrom": [[5.125, 7.379, 11.657], [4.009, 0.845, 6.019], [1.588, 2.42, 15.741], [4.506, 9.771, 6.134], [3.148, 3.468, 6.486], [2.521, 4.906, 7.082], [3.423, 4.984, 10.018], [9.14, 2.966, 9.542], [3.831, 0.962, 10.804], [8.888, 4.475, 12.542], [10.239, 10.237, 15.073], [8.98, 0.199, 12.763], [2.634, 6.079, 10.845], [9.537, 8.168, 13.027], [2.911, 5.522, 16.855], [4.399, 2.02, 8.379], [7.486, 9.611, 6.325], [4.097, 2.298, 9.93], [3.005, 3.434, 10.314], [0.804, 3.796, 13.071], [5.773, 9.852, 10.059], [7.993, 0.663, 6.184], [10.472, 0.589, 6.568], [8.596, 8.468, 5.911], [5.136, 0.142, 11.328], [7.243, 5.96, 11.07], [9.773, 7.464, 6.466], [3.448, 8.718, 5.422], [9.188, 4.302, 8.596], [10.34, 4.255, 11.853], [3.411, 1.947, 7.081], [7.388, 5.08, 12.488], [0.634, 7.739, 5.577], [5.59, 8.384, 12.807], [2.069, 1.305, 7.739], [9.323, 2.242, 14.741], [1.633, 7.373, 12.904], [8.662, 9.188, 12.139], [1.335, 6.844, 11.407], [7.983, 2.716, 10.605], [2.666, 6.396, 6.374], [0.243, 10.16, 8.964], [9.03, 8.973, 10.531], [5.902, 2.267, 15.789], [10.0, 5.751, 15.065], [9.349, 5.873, 6.394], [4.668, 9.723, 12.565], [9.066, 0.645, 14.349], [0.944, 8.009, 10.348], [8.902, 1.745, 8.462], [6.285, 1.11, 11.961], [9.834, 4.478, 7.107], [4.967, 5.225, 10.31], [6.613, 2.585, 11.394], [10.382, 3.201, 10.588], [1.863, 9.152, 7.262], [10.144, 7.732, 8.043], [6.03, 9.548, 5.552], [9.42, 3.087, 6.302], [0.948, 4.583, 7.256], [9.185, 1.55, 6.862], [3.348, 5.159, 8.44], [5.83, 6.546, 10.479], [7.209, 9.273, 7.888], [2.166, 7.961, 6.148], [1.977, 5.152, 15.607], [10.274, 8.676, 9.458], [6.884, 5.89, 13.737], [1.078, 0.036, 7.624], [4.611, 9.432, 7.731], [5.838, 8.989, 8.686], [5.655, 7.423, 9.074], [3.446, 7.042, 17.073], [0.875, 1.965, 18.492], [1.767, 4.336, 24.525], [3.706, 9.76, 17.935], [3.358, 0.568, 15.503], [4.206, 0.826, 24.575], [0.314, 3.836, 18.902], [0.685, 4.411, 20.822], [1.802, 2.589, 22.569], [0.444, 6.085, 18.902], [1.766, 0.835, 24.522], [7.018, 7.83, 24.526], [8.978, 0.951, 17.409], [5.643, 4.33, 23.052], [0.395, 4.332, 23.05], [8.312, 6.079, 24.15], [3.053, 7.798, 19.917], [7.332, 2.447, 20.5], [0.728, 9.643, 18.805], [1.928, 6.04, 20.404], [5.813, 7.908, 20.784], [4.208, 4.328, 24.576], [5.643, 0.828, 23.053], [9.456, 0.831, 24.578], [3.361, 0.472, 20.344], [1.804, 9.58, 22.568], [3.837, 2.216, 17.861], [9.459, 4.33, 24.575], [8.364, 6.25, 18.84], [0.683, 7.817, 20.907], [9.775, 2.583, 22.76], [6.07, 9.676, 18.884], [7.37, 4.738, 16.591], [8.31, 9.578, 24.151], [9.78, 9.584, 22.762], [4.527, 2.578, 22.762], [7.285, 9.571, 20.519], [9.928, 4.041, 17.024], [7.053, 6.081, 22.567], [9.778, 6.081, 22.756], [7.863, 7.336, 15.817], [8.997, 5.955, 16.841], [8.395, 7.817, 20.792], [9.865, 7.783, 19.279], [8.309, 2.58, 24.153], [4.528, 9.577, 22.76], [7.054, 9.575, 22.569], [7.018, 4.332, 24.523], [1.768, 7.829, 24.519], [1.962, 9.632, 20.453], [1.804, 6.077, 22.563], [0.38, 3.878, 14.999], [9.062, 2.916, 19.469], [4.528, 6.078, 22.76], [0.392, 0.834, 23.052], [5.924, 0.861, 20.885], [0.576, 0.574, 20.957], [2.413, 4.81, 18.269], [9.898, 0.77, 19.324], [4.696, 0.752, 18.988], [9.46, 7.828, 24.572], [8.437, 0.757, 20.756], [0.395, 7.83, 23.047], [5.646, 7.828, 23.053], [3.059, 6.078, 24.148], [3.058, 2.58, 24.151], [4.208, 7.828, 24.576], [7.04, 6.288, 20.377], [3.06, 9.577, 24.15], [7.052, 2.579, 22.57], [7.015, 0.829, 24.523], [4.7, 8.03, 18.702], [1.785, 8.878, 15.794], [6.401, 4.326, 20.756], [1.334, 0.387, 16.615], [3.555, 4.822, 20.574], [7.696, 0.203, 15.151], [3.947, 8.993, 15.745], [7.854, 9.239, 16.773], [7.117, 8.835, 12.484], [5.98, 6.255, 15.599], [5.739, 8.224, 16.87], [3.904, 2.573, 15.618], [5.591, 6.169, 18.877], [5.144, 7.905, 14.269], [0.353, 7.794, 14.58], [0.172, 5.736, 11.306], [8.67, 9.493, 18.965], [4.603, 4.144, 19.007], [4.357, 4.713, 16.578], [6.479, 3.696, 12.543], [9.79, 7.873, 17.187], [6.287, 2.341, 18.78], [5.54, 2.851, 10.269], [7.827, 2.593, 16.659]]}, "structure_after_r2SCAN": {"cell_angstrom": [10.5, 10.5, 30.0], "elements": "O O O Si O Si Si Si O O O O O O Si O Si Si O O O O O O Si O Si O O Si Si Si O Si O O O Si Si O O O O O O O O Si O O O Si O Si O O O O O O Si O Si O Si O Si O Si O Si O O O O O O O Hf O O O O O O Hf Hf Hf O Hf O Hf O O Hf O O O O O O O O O O Hf O O Hf O O O O Hf O Hf Hf O O O O Hf O Hf O O Hf O O O Hf Hf O O Hf Hf Hf Hf O Hf Hf O O Hf O O Ce O O Gd Ce O Gd O Ce O O Ce O O Ce O O O O O Ce", "tags": "10100011111111100111100011000101010111110011101110101110000000100111000011211211212212221111122212121121122211221111222221211221111121222221222111111111111111111111111", "positions_angstrom": [[5.407, 7.222, 11.677], [4.009, 0.845, 6.019], [2.269, 2.172, 15.34], [4.506, 9.771, 6.134], [3.148, 3.468, 6.486], [2.521, 4.906, 7.082], [3.648, 4.98, 9.978], [9.238, 2.941, 9.523], [3.952, 0.959, 10.878], [9.197, 4.438, 12.357], [10.691, 10.042, 14.81], [9.231, 0.132, 12.678], [2.992, 6.171, 10.789], [9.772, 8.092, 12.959], [3.664, 5.253, 16.776], [4.399, 2.02, 8.379], [7.486, 9.611, 6.325], [4.243, 2.264, 9.952], [3.238, 3.461, 10.393], [1.151, 3.725, 12.877], [5.848, 9.851, 10.064], [7.993, 0.663, 6.184], [10.472, 0.589, 6.568], [8.596, 8.468, 5.911], [5.254, 0.105, 11.371], [7.498, 5.929, 10.873], [9.773, 7.464, 6.466], [3.448, 8.718, 5.422], [9.188, 4.302, 8.596], [10.651, 4.196, 11.691], [3.411, 1.947, 7.081], [7.716, 5.078, 12.294], [0.634, 7.739, 5.577], [5.836, 8.282, 12.788], [2.069, 1.305, 7.739], [9.936, 2.107, 14.622], [1.922, 7.413, 12.723], [8.868, 9.106, 12.1], [1.612, 6.849, 11.24], [8.21, 2.573, 10.689], [2.666, 6.396, 6.374], [0.243, 10.16, 8.964], [9.145, 8.867, 10.501], [6.659, 2.266, 15.682], [10.791, 5.618, 14.974], [9.349, 5.873, 6.394], [4.849, 9.584, 12.556], [9.522, 0.547, 14.23], [1.122, 7.996, 10.211], [8.902, 1.745, 8.462], [6.362, 1.11, 12.057], [9.834, 4.478, 7.107], [5.225, 5.136, 10.138], [6.786, 2.53, 11.385], [10.591, 3.147, 10.426], [1.863, 9.152, 7.262], [10.144, 7.732, 8.043], [6.03, 9.548, 5.552], [9.42, 3.087, 6.302], [0.948, 4.583, 7.256], [9.185, 1.55, 6.862], [3.348, 5.159, 8.44], [6.029, 6.486, 10.39], [7.209, 9.273, 7.888], [2.166, 7.961, 6.148], [2.775, 4.781, 15.518], [10.367, 8.643, 9.421], [7.377, 5.95, 13.557], [1.078, 0.036, 7.624], [4.611, 9.432, 7.731], [5.838, 8.989, 8.686], [5.655, 7.423, 9.074], [4.114, 6.783, 17.041], [1.753, 1.813, 18.288], [2.75, 4.13, 24.358], [4.518, 9.484, 18.162], [4.048, 0.402, 15.767], [5.189, 0.621, 24.408], [1.2, 3.677, 18.735], [1.597, 4.219, 20.646], [2.786, 2.383, 22.401], [1.394, 5.94, 18.724], [2.749, 0.63, 24.354], [8.002, 7.624, 24.359], [10.018, 0.703, 17.228], [6.627, 4.124, 22.885], [1.379, 4.127, 22.882], [9.295, 5.873, 23.982], [4.023, 7.554, 19.916], [8.285, 2.243, 20.356], [1.611, 9.439, 18.654], [2.837, 5.848, 20.272], [6.783, 7.709, 20.64], [5.192, 4.123, 24.409], [6.627, 0.622, 22.886], [10.44, 0.626, 24.41], [4.292, 0.343, 20.389], [2.788, 9.375, 22.4], [4.778, 2.052, 17.89], [10.443, 4.125, 24.408], [9.334, 5.961, 18.74], [1.626, 7.635, 20.738], [10.758, 2.378, 22.592], [6.996, 9.497, 18.777], [8.145, 4.566, 16.477], [9.293, 9.373, 23.984], [10.763, 9.378, 22.595], [5.51, 2.373, 22.595], [8.248, 9.38, 20.385], [10.719, 3.858, 16.866], [8.037, 5.875, 22.399], [10.761, 5.875, 22.589], [8.634, 7.168, 15.715], [9.764, 5.757, 16.729], [9.344, 7.617, 20.613], [10.815, 7.615, 19.126], [9.292, 2.375, 23.985], [5.512, 9.372, 22.592], [8.038, 9.369, 22.401], [8.002, 4.127, 24.355], [2.751, 7.624, 24.352], [2.948, 9.433, 20.246], [2.788, 5.872, 22.396], [1.09, 3.734, 14.833], [9.978, 2.706, 19.33], [5.512, 5.873, 22.592], [1.376, 0.628, 22.885], [6.883, 0.672, 20.735], [1.55, 0.36, 20.782], [3.226, 4.463, 18.164], [10.846, 0.586, 19.223], [5.575, 0.545, 18.995], [10.443, 7.623, 24.405], [9.384, 0.564, 20.626], [1.379, 7.624, 22.88], [6.63, 7.622, 22.885], [4.043, 5.872, 23.981], [4.042, 2.374, 23.983], [5.192, 7.622, 24.409], [8.01, 6.065, 20.244], [4.043, 9.371, 23.983], [8.035, 2.373, 22.402], [7.999, 0.624, 24.355], [5.664, 7.821, 18.754], [2.302, 8.822, 15.607], [7.353, 4.112, 20.587], [1.768, 0.292, 16.33], [4.508, 4.687, 20.387], [8.265, 0.181, 15.24], [4.479, 8.765, 15.905], [8.609, 9.059, 16.732], [7.321, 8.836, 12.463], [6.67, 6.13, 15.521], [6.491, 8.047, 16.834], [4.618, 2.377, 15.632], [6.571, 5.982, 18.742], [5.539, 7.77, 14.276], [0.741, 7.743, 14.415], [0.532, 5.662, 11.14], [9.576, 9.32, 18.831], [5.555, 3.955, 18.85], [5.149, 4.522, 16.491], [6.702, 3.766, 12.413], [10.55, 7.692, 17.05], [7.258, 2.095, 18.614], [5.754, 2.698, 10.197], [8.583, 2.413, 16.58]]}, "run_times": ["melt and quench of 2 cells with the learned potential PET-MAD, 64 runs (167 atoms): 2,707 to 6,148 s each on 4 vCPUs (AMD EPYC, Intel Xeon).", "r²SCAN relaxation in VASP, 127 runs (167 atoms): 1,610 to 22,745 s each on 16 vCPUs (AMD EPYC, Intel Xeon).", "HSE06 single point in VASP, 4 runs (167 atoms): 1,684 to 2,945 s each on 16 vCPUs (AMD EPYC, Intel Xeon).", "r²SCAN relaxation in VASP, with no result as it passed its time limit: 24,004 s on 16 vCPUs (Intel Xeon)."]}